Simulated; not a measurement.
{"formula": "Ba2SbAs", "space_group": "Cm", "property": "band gap", "method": {"name": "HSE06, without phonons or spin–orbit coupling, but for the values that name the coupling", "program": "dft", "known_error": "In our tests on 27 semiconductors to which it gave under 1 eV, HSE06 missed the measured gap by 0.2 eV on average."}, "notes": ["HSE06's band edges were sought on its k-mesh, at points where the ground state's bands lie at or near their edges, and where its own levels pointed to a narrower gap. So a place that symmetry doesn't fix is usually taken from those bands, and is only rough.", "The change that spin–orbit coupling makes to the gap is from HSE06 made self-consistent with it.", "Coordinates of k are in the reciprocal axes of the conventional cell."], "caution": "Some of these results are doubtful; see the notes after them.", "values": {"band_gap_eV": 0.28, "gap_type": "indirect", "valence_top_at": "zone-boundary point k = (1, 0, 0)", "conduction_bottom_at": "near k = (0.56, 0, 0.28)", "least_direct_gap_eV": 0.38, "least_direct_gap_at": "zone-boundary point k = (1, 0, 0)", "band_gap_with_spin_orbit_eV": 0.26, "least_direct_gap_with_spin_orbit_eV": 0.36}, "structure": {"cell": {"a": 12.099, "b": 4.735, "c": 5.147, "beta": 99.72}, "sites": [["Ba", "2a", 0, 0, 0], ["Ba", "2a", 0.2541, 0, 0.4638], ["Sb", "2a", 0.5419, 0, 0.5428], ["As", "2a", 0.7257, 0, 0.9147]], "relaxed_in": "r²SCAN+rVV10", "starting_structure": "a calculated one from the Alexandria database"}, "ground_state": {"method": "r²SCAN+rVV10", "program": "dft", "energy_above_hull_meV_per_atom": 71, "band_gap_eV": 0.0, "band_gap_with_spin_orbit_eV": 0.0, "magnetic_order": "none"}, "notes_on_the_results": {"notes": ["In so narrow a gap the coupling may have inverted the bands, which this calculation doesn't check.", "The remaining notes are on the crystal's structure and ground state.", "The ground state's bands, in r²SCAN+rVV10, touch or overlap only slightly, and that functional can close a real gap."]}, "run_times": {"this_property": ["HSE06 single point with band energies, 8 runs (4 atoms): from 17 s (100 k-points, bands at 6 k-points) to 21 s (120 k-points, bands at 6 k-points) on 16 vCPUs (AMD EPYC), summing to 2.5 min.", "HSE06+SOC single point with band energies, 5 runs (4 atoms, 100 k-points): from 92 s (bands at 6 k-points) to 2.6 min (bands at 10 k-points) on 16 vCPUs (AMD EPYC), summing to 10 min.", "Together these used 3.4 vCPU-hours."]}}